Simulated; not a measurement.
{"formula": "Y3InO6", "space_group": "R-3", "property": "point defect", "of": {"defect": "N on O's site", "site": ["O", "18f", 0.0267, 0.2136, 0.4028]}, "method": {"name": "r²SCAN supercell at one k-point, searched from several starting structures in PBEsol, corrected for its size, and set against HSE06's band edges", "program": "VASP 6.6.1, with our DFT code for the band edges and the permittivity, our DFT code for the search for higher spins, and pydefect 0.10.1 for the correction", "known_error": "Twenty-four acceptors' levels were 0.26 eV from measured ones on average, and mostly too deep; formation energies were 0.5 eV off for Schottky and Frenkel pairs, nearly all in halides, and a like calculation of neutral oxygen vacancies was 0.8 eV off."}, "notes": ["The remaining notes are on the crystal's structure and ground state.", "The gap in r²SCAN is typically 20 to 30% too narrow, by our tests."], "caution": "The crystal's structure or ground state is in some doubt; see the notes after the results.", "values": {"host_band_gap_eV": 5.2, "stable_charges": null, "transition_levels": [{"charges": "+3/+2", "above_valence_band_eV": null, "below_conduction_band_eV": null}, {"charges": "+2/0", "above_valence_band_eV": null, "below_conduction_band_eV": null}, {"charges": "0/-1", "above_valence_band_eV": 2.28, "below_conduction_band_eV": 2.92}], "formation_energy_with_fermi_level_at_valence_band_top_eV": {"+3": null, "+2": null, "+1": null, "0": 3.37, "-1": 5.65}, "formation_energy_with_fermi_level_in_mid_gap_eV": 3.05, "growth_for_these_energies": {"favours_the_defect": "most", "chemical_potentials_from_elements_at_0_K_eV": {"N": -1.03, "O": -3.07}, "in_equilibrium_with": ["the phases into which the crystal would decompose, in its place", "N₂ gas at 1000 K and 1 bar", "solid In₂O₃ from the Materials Project", "solid InO from Alexandria"]}, "unpaired_electrons": {"+3": null, "+2": null, "0": 1, "-1": 0}, "capture_of_a_carrier": {"charge_before": 0, "captures": "electron", "zero_phonon_line_eV": 2.92, "relaxation_energy_eV": null, "mean_phonon_energy_meV": null, "huang_rhys_factor": null, "classical_barrier_to_nonradiative_capture_eV": null, "emission_peak_if_radiative_eV": null, "emission_width_at_300_K_eV": null}}, "structure": {"cell": {"a": 9.52, "c": 11.063}, "sites": [["Y", "18f", 0.0407, 0.2665, 0.2065], ["In", "3a", 0, 0, 0], ["In", "3b", 0, 0, 0.5], ["O", "18f", 0.0267, 0.2136, 0.4028], ["O", "18f", 0.028, 0.1872, 0.8752]], "relaxed_in": "r²SCAN", "starting_structure": "a calculated one from the Alexandria database"}, "ground_state": {"method": "r²SCAN", "program": "our DFT code", "energy_above_hull_meV_per_atom": 9, "magnetic_order": "none"}, "notes_on_the_results": {"notes": ["Charges from +3 to −1 were calculated, in a supercell of 60 atoms whose images lie 9.5 Å apart. There, at one mean-value k-point, away from Γ, VASP relaxed 20 defect structures with PBEsol, and then, with r²SCAN, the best at each charge that the defect held. A relaxation stops, often at its first step in the second functional, once it is predicted to gain under 4 meV more in the first or 8 meV in the second, and that gain is counted. One that runs out of steps may have up to 50 meV left. The size correction (after Kumagai and Oba) uses a static permittivity of 10.5 to 12.1 by axis. Of two sites it is on the one that is lowest at a charge of −1, by 0.10 eV in PBEsol. Its other charges were started only there, and on another site its levels may differ.", "Aligned by the mean electrostatic potential, HSE06's valence-band top lies 0.73 eV below r²SCAN's, and its conduction-band bottom 0.24 eV above r²SCAN's, whose gap is 4.23 eV with the supercell's settings. Unless it is said below, a deep level stays put while those edges move, so its depth changes by that edge's shift.", "At a charge of −1, it has 1 In at 2.13 Å and 3 Y at 2.19 to 2.31 Å, where O had 1 In at 2.20 Å and 3 Y at 2.22 to 2.34 Å. At a charge of 0, with one unpaired electron and 71% of the atoms' spin on one N, it has 1 In at 2.19 Å and 3 Y at 2.29 to 2.44 Å, where O had 1 In at 2.20 Å and 3 Y at 2.22 to 2.34 Å. At a charge of +2, with one unpaired electron and 61% of the atoms' spin on one N, it has 1 O at 1.43 Å and 2 Y at 2.30 to 2.36 Å, where O had 1 In at 2.20 Å and 3 Y at 2.22 to 2.34 Å (of which 1 Y is now 2.49 Å away and 1 In is now 2.85 Å away), and lies 0.7 Å off the site, and one O atom has moved 0.8 Å towards the defect's site. At a charge of +3, with two unpaired electrons and 83% of the atoms' spin on one N and one O, it has 1 O at 1.30 Å and 2 Y at 2.45 to 2.50 Å, where O had 1 In at 2.20 Å and 3 Y at 2.22 to 2.34 Å (of which 1 Y is now 2.53 Å away and 1 In is now 3.13 Å away), and lies 0.9 Å off the site, and one O atom has moved 0.9 Å towards the defect's site.", "These energies put the crystal 9 meV per atom above its competing phases of other formulas, which is within the functional's error, so it is taken as level with them, which narrows the chemical potentials' range or fixes them.", "Where a closed shell's last filled and first empty orbitals lay close in energy and were at least partly localised, our DFT code relaxed it in r²SCAN both without spin and as a triplet. For the charge of +3, where they lay 0.40 eV apart, the triplet was then relaxed in VASP too, and there it lies 0.69 eV lower than the closed shell, and so takes its place. No state with opposed spins and no net moment was sought.", "At a charge of 0 the defect can capture an electron from the conduction-band bottom, which frees 2.92 eV. The energy that the atoms then give to phonons is too sensitive to the small forces that were left on the initial structure, so it isn't given, and nor is what follows from it. Any error in HSE06's gap passes into these energies. The electron is taken from its band's edge, though by this method it first traps itself in this crystal, by perhaps 0.18 eV, which would lower the zero-phonon line by as much.", "N₂ and O₂ are taken as no richer than at 1000 K and 1 bar, and all else is at 0 K. With the Fermi level near enough to the valence-band top its energy is below zero, so it would form until it had pushed the Fermi level back.", "Each charge's spin was chosen at a k-point that splits degenerate levels, and in PBEsol unless another came close there or a triplet was run as above, so a higher one may be the true one. Only the nearest neighbours are listed, so longer bonds may be left out. HSE06 often makes so wide a gap too narrow, by a few tenths of an eV or, in the widest, by over 2 eV, so levels may lie further from one edge or both than is given, and one just inside the true gap may be missed. The edges' error also passes into the formation energies of charged states, and of those with a shallow or localised carrier.", "With two or more holes, this defect may have a lower structure than the search found, since the atoms around it can then bond or move in more ways than were tried. So the values that this is likeliest to change aren't given, and the others are for the structures that were found.", "The remaining notes are on the crystal's structure and ground state.", "Learned potentials relaxed some other structures of this formula and put them higher, and DFT didn't calculate them, so one may still be lower."]}, "run_times": {"this_property": ["Our DFT code, r²SCAN single point (20 atoms, 32 k-points): 5 s on 4 vCPUs (AMD EPYC 9R45).", "Our DFT code, HSE06 single point with band energies (20 atoms, 3×3×3 k-mesh, bands at 2 k-points): 82 s on 16 vCPUs (AMD EPYC).", "Our DFT code, r²SCAN single point with band energies (20 atoms, 81 k-points, bands at 4 k-points): 15 s on 4 vCPUs (Intel Xeon Platinum 8259CL).", "Our DFT code, r²SCAN DFPT Γ-point phonons, permittivity and Born charges with their ground state (20 atoms, 32 k-points, further k-points of its own for the field's response): 24 s on 16 vCPUs (AMD EPYC).", "pydefect, finite-size charge corrections, 26 runs: 2 to 4 s each on 4 vCPUs, summing to 57 s.", "Our DFT code, r²SCAN relaxation of a supercell's atoms, to compare its spins, 2 runs (60 atoms, 1 k-point): 61 s (3 steps) and 3.0 min (spin-polarised, 5 steps) on 4 vCPUs (Intel Xeon).", "Its runs, timed or not, include those on the perfect crystal, and any on an element, but not those behind its hull of competing phases."]}}